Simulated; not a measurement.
{"formula": "Rb2LiDyBr6", "space_group": "Fm-3m", "property": "effective masses", "method": {"name": "r²SCAN+rVV10 without spin–orbit coupling or phonons, as the bare bands' conductivity masses, averaged over each edge's carriers at 300 K", "program": "Our DFT code and BoltzTraP2 26.3.1", "known_error": "We have no test with 4f electrons in the core, and in our tests against HSE06 with spin–orbit coupling, r²SCAN's mean masses were 8% off for the electrons of 12 semiconductors and 13% off for the holes of nine, which were mostly too light."}, "notes": ["The distance to the next band is the least at one k-point, among the states within 0.1 eV of the edge.", "Real 4f levels, which are left out, can lie within the gap, and then take the place of a band edge.", "Spin–orbit coupling splits a degenerate valence top, and in our tests on nine cubic crystals made the holes' density-of-states mass 1.8 times lighter.", "The remaining notes are on the crystal's structure and ground state.", "Dy is calculated as trivalent, with its 4f electrons held in the core, so their moment and levels are left out. Its PAW file is pslibrary's, regenerated with an added f projector that was set by agreement with VASP.", "The gap in r²SCAN+rVV10 is usually too narrow, but the 4f levels that are left out, above all Pr's and Tb's, can really lie inside a wide gap, and make the real one narrower still."], "values": {"electron_mass_mₑ": 1.5, "electron_density_of_states_mass_mₑ": 3.5, "effective_density_of_conduction_states_at_300_K_per_cm3": 1.6e+20, "conduction_bottom_at": "Γ", "distance_to_the_next_conduction_band_eV": 0.0, "hole_mass_mₑ": 1.5, "hole_density_of_states_mass_mₑ": 6.3, "effective_density_of_valence_states_at_300_K_per_cm3": 3.9e+20, "valence_top_at": "Γ", "distance_to_the_next_valence_band_eV": 0.0}, "structure": {"cell": {"a": 10.848}, "sites": [["Rb", "8c", 0.25, 0.25, 0.25], ["Li", "4a", 0, 0, 0], ["Dy", "4b", 0.5, 0.5, 0.5], ["Br", "24e", 0.246, 0, 0]], "relaxed_in": "r²SCAN+rVV10", "starting_structure": "a measured one from the Crystallography Open Database"}, "ground_state": {"method": "r²SCAN+rVV10", "program": "our DFT code", "energy_above_hull_meV_per_atom": 11, "magnetic_order_without_4f_moments": "none"}, "notes_on_the_results": {"notes": ["Three bands meet at the conduction bottom.", "Three bands meet at the valence top.", "The remaining notes are on the crystal's structure and ground state.", "The crystal's relaxation began in space group I4/mmm with 10 atoms in the primitive cell, and ended within 0.03 Å of the higher symmetry of space group Fm-3m."]}, "run_times": {"this_property": ["Our DFT code, r²SCAN+rVV10 single point with band energies, 3 runs (10 atoms, 3×3×3 k-mesh): from 7 s (bands at 1 k-point) to 9 s (bands at 17 k-points) on 4 vCPUs (AMD EPYC), summing to 24 s.", "Our DFT code, r²SCAN+rVV10 single point with band energies, 4 runs (10 atoms, 3×3×3 k-mesh): from 10 s to 22 s (both of those: bands at 320 k-points) on 16 vCPUs (AMD EPYC), summing to 55 s.", "BoltzTraP2, band interpolation and Boltzmann transport (10 atoms, 10 bands, 259 irreducible k-points): 10 s on 4 vCPUs (AMD EPYC).", "Together these used 17 vCPU-minutes."]}}